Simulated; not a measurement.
{"formula": "La3Zn3SbSi2O14", "space_group": "P321", "property": "orbital make-up of the electronic states", "method": {"name": "r²SCAN, with Löwdin's projections of the states", "program": "our DFT code", "known_error": "In our tests on 61 crystals, our DFT code and VASP agreed within 0.05 eV on a centre and 1 point on a share nine times in ten, but another choice of orbitals often changes a share by 10 to 60% of itself, and typically moves a centre by 0.1 eV, or by 0.3 for an early metal's d and 0.7 for a metal's p."}, "notes": ["Our DFT code projects the states on free atoms' orbitals, made orthogonal by Löwdin's method, and our own script averages over energy, so counts and shares are approximate.", "A shell's centre is the mean energy of the middle 80% of its filled states, over all its element's atoms, and its marks are the means around their 10% and 90% points. Its count includes its share of the bonds, so a formally empty shell has one too.", "What a shell has below the lowest energy that is counted, as in the 2s bands of N, O and F, is left out, so its count can be short.", "In our tests against measurement (in arXiv:1505.05245 and arXiv:2007.11150), r²SCAN put the d states of Zn and Cd 1.6 to 3.2 eV too high.", "Energies are from the valence-band top, and states are counted down to −12 eV, or −17 for Zn 3d and Sb 5s. A shell may have gaps between its marks, so its centre is a mean and needn't be a level. Weight in a distant band can pull a mark far out, and the centre too.", "The shares of the highest filled and the lowest empty state are means over any states that are degenerate with them. Those within 0.3 eV can differ, since a flatter band nearby can outweigh that state.", "The d shell of La is wide enough to take in part of the neighbours' states, so its weight in the filled states can be too high.", "The f shell of La is empty in the free atom, so its count is mixed in from other states, and its weight in the filled states depends much on the projection.", "r²SCAN puts the empty f levels of La too low, so their share of the lowest empty states can be too high.", "These states are calculated without spin–orbit coupling, which would split Sb 5p.", "The remaining notes are on the crystal's structure and ground state.", "The gap in r²SCAN is typically 20 to 30% too narrow, by our tests."], "caution": "Some of these results are doubtful; see the notes after them.", "structure": {"cell": {"a": 8.27, "c": 5.162}, "sites": [["La", "3e", 0.4244, 0, 0], ["Zn", "3f", 0.7575, 0, 0.5], ["Sb", "1a", 0, 0, 0], ["Si", "2d", "1/3", "2/3", 0.5578], ["O", "2d", "1/3", "2/3", 0.243], ["O", "6g", 0.0876, 0.2271, 0.2176], ["O", "6g", 0.1618, 0.682, 0.691]], "relaxed_in": "r²SCAN", "starting_structure": "a calculated one from the Open Quantum Materials Database"}, "values": {"filled_shells": {"La 5d": {"electrons_per_atom": 1.1, "centre_eV": -2.78, "lower_mark_eV": -5.1, "upper_mark_eV": -0.9}, "La 4f": {"electrons_per_atom": 0.2, "centre_eV": -1.9, "lower_mark_eV": -4.5, "upper_mark_eV": -0.4}, "Zn 3d": {"electrons_per_atom": 9.9, "centre_eV": -3.82, "lower_mark_eV": -5.0, "upper_mark_eV": -1.3}, "Sb 5s": {"electrons_per_atom": 0.7, "centre_eV": -7.49, "lower_mark_eV": -8.6, "upper_mark_eV": -5.2}, "Sb 5p": {"electrons_per_atom": 1.0, "centre_eV": -4.21, "lower_mark_eV": -5.4, "upper_mark_eV": -2.3}, "Si 3p": {"electrons_per_atom": 0.9, "centre_eV": -4.18, "lower_mark_eV": -5.1, "upper_mark_eV": -2.4}, "O 2p": {"electrons_per_atom": 5.1, "centre_eV": -2.43, "lower_mark_eV": -5.2, "upper_mark_eV": -0.6}}, "shares_within_0.3_eV_of_the_valence_band_top_percent": {"O 2p": 77, "Zn 3d": 17, "La 5d": 1, "La 4f": 1, "the rest": 3}, "shares_within_0.3_eV_of_the_conduction_band_bottom_percent": {"O 2p": 16, "Sb 5s": 15, "La 5d": 15, "La 4f": 7, "the rest": 48}, "shares_of_the_highest_filled_state_percent": {"O 2p": 76, "Zn 3d": 19, "La 4f": 1, "La 5d": 1, "the rest": 3}, "shares_of_the_lowest_empty_state_percent": {"O 2p": 13, "Sb 5s": 13, "La 5d": 12, "La 4f": 4, "the rest": 58}}, "ground_state": {"method": "r²SCAN", "program": "our DFT code", "energy_above_hull_meV_per_atom": 2, "magnetic_order": "none"}, "notes_on_the_results": {"notes": ["The rest of the states lies in shells that aren't named, such as most elements' outer s, or in no orbital, as between the atoms. At the conduction-band bottom it is so large that the named shells are a poor description. Most metals' empty p shells aren't projected on, so their neighbours' counts and shares take in part of that weight."]}, "run_times": {"this_property": ["Our DFT code, r²SCAN single point with density of states (23 atoms, 80 k-points, 704-point k-mesh for the density of states): 45 s on 16 vCPUs (AMD EPYC)."]}}